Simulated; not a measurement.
{"formula": "Ag6PuF12", "space_group": "R-3", "property": "band gap", "method": {"name": "HSE06, without phonons or spin–orbit coupling", "program": "dft"}, "notes": ["HSE06 exaggerates a metal's splitting of the spins, and can make a half-metal of one that really has no such gap, or no moments.", "The calculation keeps the crystal's symmetry, so it could miss a gap that needs orbitals or charges to order, or atoms to pair.", "The remaining notes are on the crystal's structure and ground state.", "A partly filled 5f shell has several states in r²SCAN, and a calculation can end in one that is up to 0.1 eV per atom above the lowest, with another gap and another ranking of the magnetic orders.", "Without a U, r²SCAN can turn an insulating oxide or halide with moments into a metal.", "r²SCAN can give a metal moments that are too large, or that the real one lacks, and can choose the wrong order."], "caution": "Some of these results are doubtful; see the notes after them.", "structure": {"cell": {"a": 10.333, "c": 9.751}, "sites": [["Ag", "18f", 0.0321, 0.2443, 0.639], ["Pu", "3a", 0, 0, 0], ["F", "18f", 0.0118, 0.2291, 0.3975], ["F", "18f", 0.0392, 0.1851, 0.8709]], "relaxed_in": "r²SCAN", "starting_structure": "a calculated one from the Alexandria database"}, "values": {"band_gap_eV": 0.0, "gap_of_one_spin_eV": 3.84}, "ground_state": {"method": "r²SCAN", "program": "dft", "energy_above_hull_meV_per_atom": 56, "band_gap_eV": 0.0, "band_gap_with_spin_orbit_eV": 0.0, "magnetic_order": "ferromagnetic"}, "notes_on_the_results": {"notes": ["It is a half-metal in HSE06: the minority spin has a gap of 3.84 eV, with the Fermi level about 1.0 eV above the gap's lower edge.", "In r²SCAN it is a half-metal too.", "The remaining notes are on the crystal's structure and ground state.", "The ground state's moments on plutonium are the spins alone, without the orbital moments that spin–orbit coupling brings. The real moments on plutonium, and their order, may be quite different, or they may vanish.", "The ground state's Fermi level lies about 0.3 eV below a gap of about 0.7 eV, with 2 holes between them for every 19 atoms. r²SCAN puts the filled 5f levels of plutonium too high and the empty ones too low, which can close a gap, and then makes its magnetic order unreliable."], "on_the_method": {"known_error": "In our tests HSE06 and r²SCAN disagreed on which magnets are half-metals, as on Co₂MnSi and Co₂FeSi, and we have no test of one spin's gap against measurement."}}, "run_times": {"this_property": ["HSE06 single point with band energies (19 atoms, 54 k-points, bands at 5 k-points, spin-polarised): 11 min on 16 vCPUs (Intel Xeon).", "HSE06 single point with band energies (19 atoms, 54 k-points, bands at 5 k-points, spin-polarised): 3.8 min on 32 vCPUs (Intel Xeon).", "PBEsol+U single point, 3 runs (19 atoms, 3×3×3 k-mesh, spin-polarised): 7 to 12 s each on 4 vCPUs (AMD EPYC), summing to 31 s.", "PBEsol+U single point (19 atoms, 3×3×3 k-mesh, spin-polarised): 35 s on 16 vCPUs (Intel Xeon).", "PBEsol+U search for the lowest filling of the orbitals (19 atoms, 3×3×3 k-mesh, spin-polarised, light settings): 65 s on 4 vCPUs (AMD EPYC).", "Together these used 5.1 vCPU-hours."]}}